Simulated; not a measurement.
{"material": "SrHg2In2", "space_group": "I4/mmm (139)", "method": "Plane-wave PAW DFT in our DFT code, on a perfect, fully ordered crystal, which may really be disordered, or stable only at another pressure or temperature. The main method, r²SCAN, relaxed it at 0 K within its space group, and searched its primitive cell for a lower electronic or magnetic state. Its Fermi surface is in r²SCAN, PBEsol, LAK (the meta-GGA of Lebeda, Aschebrock and Kümmel), HSE06 and r²SCAN with spin–orbit coupling, all from that structure and any moments, with no further search. Spin–orbit coupling is left out unless it's named. The interpolated bands were cut into sheets at a row of energies, for a thermal mean at 295 K, and Chambers's formula was summed over the electrons' semiclassical orbits on them, without magnetic breakdown. Except in any section on phonons, the scattering isn't calculated. Every state is assumed to have either the same mean free path λ or the same relaxation time, whose size then cancels from the weak-field Hall coefficient. In r²SCAN, PBEsol, LAK, HSE06 and r²SCAN with spin–orbit coupling the sheets are the program's coarser ones, since the run with the usual ones failed. The Hall tensors for assumed scattering in r²SCAN, PBEsol, LAK, HSE06 and r²SCAN with spin–orbit coupling, at 295 K, and any bands' parts of them, come instead from further runs, in which our own code summed the weak-field limit of Chambers's formula over the sheets' triangles, with no orbits. Those sheets were cut at the usual accuracy, though in r²SCAN, PBEsol, LAK, HSE06 and r²SCAN with spin–orbit coupling without the program's optional refinement.", "definitions": "The Hall tensor R is that of E = (R B) × J, and is negative for electrons. Its mean is a third of its trace. The Hall density is 1/|eR|, from that mean, and counts the carriers only for a single round pocket. ρλ is the resistivity times an equal path, and its mean is that of the mean conductivity. The Hall mobility is the size of the mean R over the mean resistivity, so in an anisotropic metal it mixes directions. It's left out where the anisotropy is extreme, or puts it above the mobility for every choice of axes. The ballistic conductance is per area of the named plane. x lies along a, y in the plane of a and b, and z at right angles to both.", "tests": "Our tests, as shares of a Hall tensor's largest component (or of 0.5e-10 m³/C, if that is more), for assumed scattering: in the main method, finer meshes and sheets moved about 4,000 metals' tensors at 0 K by a median 0.3%, about one in 100 by over 10%, and the worst by 56%. Our own sum over the triangles stands in for the orbits where the usual sheets failed, where ρλ differs over tenfold between directions, or where the tensors at 0 and 295 K lie very far apart. In PBEsol, VASP with BoltzTraP2 repeated 131 cells of up to 8 atoms within a median 2.5% for equal paths and 5% for equal times, though a tenth were over about 20% off, and the worst 73%. The finer settings moved the mean transverse magnetoresistance at 100 T nm by a median 0.3% of itself and up to 20%, where it's over 0.001%. HSE06's k-mesh is twice as coarse as the others', and neither it nor the phonons' meshes were tested.", "lab_check": "Our Hall coefficients missed their lab check, which was fixed beforehand for equal paths. In 15 nonmagnetic compounds at room temperature, two of them silicides and none an aluminide, the main method's differed from the measured ones by a median 59%, with one sign wrong, and 5 of 14 elements' signs were wrong too. For equal times the compounds' differed by 57%, with no sign wrong. With the phonons' own scattering they differed by 39%, with no sign wrong, in the 14 that gave a value. Most of the measurements are of films or were read off figures, and three doubtful ones were left out. Other studies of three of our worst misses, which we looked for only afterwards, differ from those used by up to tenfold and lie nearer to ours, so these figures may overstate our errors up to twofold.", "doubts": ["Some of these results are doubtful; see the notes after them."], "with_the_phonons'_scattering": "Its phonons weren't calculated, so its stability is unchecked too.", "Hall_coefficient_at_295_K_for_assumed_scattering_1e-10_m3_C": {"r²SCAN": {"equal_mean_free_paths": {"field along a": 2.4, "field along c": 0.974, "mean": 1.92}, "equal_relaxation_times": {"field along a": 2.68, "field along c": -0.867, "mean": 1.5}}, "PBEsol": {"equal_mean_free_paths": {"field along a": 2.19, "field along c": 0.91, "mean": 1.77}, "equal_relaxation_times": {"field along a": 2.74, "field along c": -0.18, "mean": 1.77}}, "LAK": {"equal_mean_free_paths": {"field along a": 2.67, "field along c": 1.05, "mean": 2.13}, "equal_relaxation_times": {"field along a": 2.84, "field along c": -1.15, "mean": 1.51}}, "HSE06": {"equal_mean_free_paths": {"field along a": 2.44, "field along c": 1.05, "mean": 1.98}, "equal_relaxation_times": {"field along a": 2.54, "field along c": -0.708, "mean": 1.46}}, "r²SCAN with spin–orbit coupling": {"equal_mean_free_paths": {"field along a": 2.44, "field along c": 0.12, "mean": 1.67}, "equal_relaxation_times": {"field along a": 0.881, "field along c": -1.56, "mean": 0.069}}}, "its_mean_for_equal_paths": {"sign": "All 5 methods with a value have it positive, though they share that assumption.", "range_across_methods_1e-10_m3_C": 0.46, "as_percent_of_their_mean_size": 24.0}, "from_that_mean": {"r²SCAN": {"sign": "as of holes", "Hall_density_1e22_per_cm3": 3.24, "Hall_density_per_atom": 0.883, "Hall_mobility_for_each_nm_of_path_cm2_V_s": 1.31}, "PBEsol": {"sign": "as of holes", "Hall_density_1e22_per_cm3": 3.53, "Hall_density_per_atom": 0.962, "Hall_mobility_for_each_nm_of_path_cm2_V_s": 1.23}, "LAK": {"sign": "as of holes", "Hall_density_1e22_per_cm3": 2.93, "Hall_density_per_atom": 0.799, "Hall_mobility_for_each_nm_of_path_cm2_V_s": 1.41}, "HSE06": {"sign": "as of holes", "Hall_density_1e22_per_cm3": 3.16, "Hall_density_per_atom": 0.86, "Hall_mobility_for_each_nm_of_path_cm2_V_s": 1.37}, "r²SCAN with spin–orbit coupling": {"sign": "as of holes", "Hall_density_1e22_per_cm3": 3.75, "Hall_density_per_atom": 1.02, "Hall_mobility_for_each_nm_of_path_cm2_V_s": 1.03}}, "by_band_in_r²SCAN_for_equal_paths": {"about": "The bands near the Fermi level, upwards in energy, but for those with next to no part. Two that a screw axis sticks together on a face of the zone count as one.", "bands": [{"percent_of_the_conductivity": 12.8, "part_of_the_mean_Hall_coefficient_1e-10_m3_C": 2.73}, {"percent_of_the_conductivity": 57.7, "part_of_the_mean_Hall_coefficient_1e-10_m3_C": -0.162}, {"percent_of_the_conductivity": 29.5, "part_of_the_mean_Hall_coefficient_1e-10_m3_C": -0.643}]}, "magnetoresistance": {"about": "The rise of the resistivity in a field, in % and to no finer than 0.001, for equal paths. It depends only on the field times the path. A mean is over fields and currents along x, y and z. These values have no lab check.", "transverse_mean": {"r²SCAN": {"100 T nm": 2.2, "1000 T nm": 55.0}, "PBEsol": {"100 T nm": 2.2, "1000 T nm": 55.0}, "LAK": {"100 T nm": 2.2, "1000 T nm": 55.0}, "HSE06": {"100 T nm": 2.2, "1000 T nm": 54.0}, "r²SCAN with spin–orbit coupling": {"100 T nm": 1.8, "1000 T nm": 55.0}}, "longitudinal_mean": {"r²SCAN": {"100 T nm": 0.77, "1000 T nm": 13.0}, "PBEsol": {"100 T nm": 0.81, "1000 T nm": 14.0}, "LAK": {"100 T nm": 0.74, "1000 T nm": 13.0}, "HSE06": {"100 T nm": 0.79, "1000 T nm": 14.0}, "r²SCAN with spin–orbit coupling": {"100 T nm": 0.5, "1000 T nm": 12.0}}, "in_r²SCAN_at_100_T_nm": {"field along x": {"current along x": 0.65, "current along y": 1.1, "current along z": 4.2}, "field along y": {"current along x": 1.1, "current along y": 0.65, "current along z": 4.2}, "field along z": {"current along x": 1.3, "current along y": 1.3, "current along z": 1.0}}}, "Fermi_surface": {"r²SCAN": {"rho_lambda_1e-16_ohm_m2": {"along a": 13.3, "along c": 18.5, "mean": 14.6}, "mean_speed_1e5_m_s": 9.89, "ballistic_conductance_1e15_S_m2": {"(001)": 0.41, "(100)": 0.541, "(110)": 0.527, "(101)": 0.545, "(111)": 0.528}}, "PBEsol": {"rho_lambda_1e-16_ohm_m2": {"along a": 12.9, "along c": 18.4, "mean": 14.3}, "mean_speed_1e5_m_s": 9.5, "ballistic_conductance_1e15_S_m2": {"(001)": 0.415, "(100)": 0.554, "(110)": 0.541, "(101)": 0.556, "(111)": 0.54}}, "LAK": {"rho_lambda_1e-16_ohm_m2": {"along a": 13.5, "along c": 19.4, "mean": 15.1}, "mean_speed_1e5_m_s": 9.91, "ballistic_conductance_1e15_S_m2": {"(001)": 0.394, "(100)": 0.528, "(110)": 0.515, "(101)": 0.531, "(111)": 0.515}}, "HSE06": {"rho_lambda_1e-16_ohm_m2": {"along a": 13.2, "along c": 18.0, "mean": 14.5}, "mean_speed_1e5_m_s": 10.8, "ballistic_conductance_1e15_S_m2": {"(001)": 0.417, "(100)": 0.544, "(110)": 0.532, "(101)": 0.549, "(111)": 0.533}}, "r²SCAN with spin–orbit coupling": {"rho_lambda_1e-16_ohm_m2": {"along a": 13.8, "along c": 24.6, "mean": 16.2}, "mean_speed_1e5_m_s": 9.12, "ballistic_conductance_1e15_S_m2": {"(001)": 0.333, "(100)": 0.516, "(110)": 0.497, "(101)": 0.507, "(111)": 0.492}}}, "at_0_K": {"Hall_coefficient_1e-10_m3_C": {"r²SCAN": {"equal_mean_free_paths": {"field along a": 2.39, "field along c": 0.982, "mean": 1.92}, "equal_relaxation_times": {"field along a": 2.59, "field along c": -0.898, "mean": 1.43}}}, "largest_change_of_a_component_with_finer_meshes_and_sheets_in_r²SCAN": {"equal_mean_free_paths": {"1e-10_m3_C": 0.004, "percent_of_the_largest_component": 0.2}, "equal_relaxation_times": {"1e-10_m3_C": 0.005, "percent_of_the_largest_component": 0.2}}}, "copper_calculated_likewise": {"Hall_coefficient_at_295_K_1e-10_m3_C": {"with_the_phonons'_scattering": {"r²SCAN": -0.399, "PBEsol": -0.389, "RPBE": -0.477}, "equal_mean_free_paths": {"r²SCAN": -0.357, "PBEsol": -0.358, "LAK": -0.35, "HSE06": -0.375}, "equal_relaxation_times": {"r²SCAN": -0.452, "PBEsol": -0.453, "LAK": -0.444, "HSE06": -0.472}}, "transverse_magnetoresistance_at_100_T_nm_percent": {"r²SCAN": 0.027, "PBEsol": 0.027, "LAK": 0.027, "HSE06": 0.028}}, "structure_in_r²SCAN": {"conventional_cell": {"lengths_A": [4.6008, 4.6008, 12.8651], "angles_deg": [90.0, 90.0, 90.0]}, "primitive_vectors_A": [[-2.3004, 2.3004, 6.4326], [2.3004, -2.3004, 6.4326], [2.3004, 2.3004, -6.4326]], "fractional_sites": [["Sr", 0.0, 0.0, 0.0], ["Hg", 0.3919, 0.3919, 0.0], ["Hg", 0.6081, 0.6081, 0.0], ["In", 0.75, 0.25, 0.5], ["In", 0.25, 0.75, 0.5]]}, "notes_on_the_results": {"doubts": ["In HSE06 the program warned of a possible lower state, with a gap or unpaired spins, though true metals can get that warning too. None was searched for.", "For a field along at least one axis, the Hall coefficient's sign depends on the scattering."]}, "run_times": ["r²SCAN relaxation of the crystal, with a search for lower electronic states, in our DFT code (5 atoms): 299 s on 32 vCPUs (AMD EPYC).", "r²SCAN Fermi sheets at 295 K, with their orbits in a magnetic field, in our DFT code, in which at least one calculation stopped for want of memory: 185 s on 16 vCPUs (Intel Xeon).", "r²SCAN Fermi sheets at 295 K, with their orbits in a magnetic field, in our DFT code (5 atoms): 114 s on 16 vCPUs (Intel Xeon).", "r²SCAN Fermi sheets at 0 K, with their orbits in a magnetic field, in our DFT code, 2 runs (5 atoms): 66 to 203 s each on 16 vCPUs (Intel Xeon).", "PBEsol Fermi sheets at 295 K, with their orbits in a magnetic field, in our DFT code, in which at least one calculation stopped for want of memory: 58 s on 16 vCPUs (AMD EPYC).", "PBEsol Fermi sheets at 295 K, with their orbits in a magnetic field, in our DFT code (5 atoms): 34 s on 16 vCPUs (Intel Xeon).", "LAK Fermi sheets at 295 K, with their orbits in a magnetic field, in our DFT code, in which at least one calculation stopped for want of memory: 96 s on 16 vCPUs (Intel Xeon).", "LAK Fermi sheets at 295 K, with their orbits in a magnetic field, in our DFT code (5 atoms): 38 s on 16 vCPUs (AMD EPYC).", "HSE06 Fermi sheets at 295 K, with their orbits in a magnetic field, in our DFT code, in which at least one calculation stopped for want of memory: 119 s on 16 vCPUs (AMD EPYC 9755).", "HSE06 Fermi sheets at 295 K, with their orbits in a magnetic field, in our DFT code (5 atoms): 62 s on 16 vCPUs (Intel Xeon).", "r²SCAN with spin–orbit coupling Fermi sheets at 295 K, with their orbits in a magnetic field, in our DFT code, in which at least one calculation stopped for want of memory: 345 s on 16 vCPUs (Intel Xeon).", "r²SCAN with spin–orbit coupling Fermi sheets at 295 K, with their orbits in a magnetic field, in our DFT code (5 atoms): 63 s on 16 vCPUs (AMD EPYC).", "r²SCAN Fermi sheets at 295 K, for the sum over their triangles, in our DFT code (5 atoms): 37 s on 16 vCPUs (Intel Xeon).", "PBEsol Fermi sheets at 295 K, for the sum over their triangles, in our DFT code (5 atoms): 70 s on 16 vCPUs (Intel Xeon).", "LAK Fermi sheets at 295 K, for the sum over their triangles, in our DFT code (5 atoms): 35 s on 16 vCPUs (AMD EPYC).", "HSE06 Fermi sheets at 295 K, for the sum over their triangles, in our DFT code (5 atoms): 64 s on 16 vCPUs (AMD EPYC).", "r²SCAN with spin–orbit coupling Fermi sheets at 295 K, for the sum over their triangles, in our DFT code (5 atoms): 81 s on 16 vCPUs (AMD EPYC)."]}